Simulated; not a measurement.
{"formula": "YCo2", "space_group": "P6/mmm", "property": "optical response and colour of a metal", "method": {"name": "r²SCAN", "program": "dft", "known_error": "In our tests on 21 metals, its reflectance near 633 nm missed the measured one by 4 percentage points in the median, but by 19 to 28 in copper, TiN and AuAl₂, and in an earlier test by 38 in VN."}, "notes": ["The spectrum is that of independent particles, without local fields or spin–orbit coupling. The free electrons' damping isn't calculated, but taken as 0.1 eV. The transitions between bands are smeared by 0.1 eV, and their lifetimes, which would smooth peaks and dips, are left out.", "A reflectance is a flat surface's at normal incidence, and the colour is that of its mirror reflection in daylight. They and ε are means over polarisations. The film is free-standing and has that mean ε, and the sunlight is AM1.5G. The sphere is far smaller than the wavelength, and a value for a range is a mean over photon energy.", "These are the figures of the magnetic order that is given, and can change much with that order. The plasma energy and colour can be far off if the moments are false.", "The lowest plasmon is taken as the first energy at which ε₁ rises through zero with an ε₂ under 2, or under 5 if that zero is sharp. The strongest peak of energy loss can lie far higher. Over 8 eV ε₁ often grazes zero, so the plasmon can be many eV wide, and another zero could have counted. Its energy hasn't been tested against measurement.", "The remaining notes are on the crystal's structure and ground state.", "r²SCAN puts the magnetic metals Cr, Fe and Co too low in energy beside many of their compounds, so one that has been made can seem unstable, most of all where that element is among its competing phases.", "r²SCAN can give a metal moments that are too large, or that the real one lacks, and can choose the wrong order."], "values": {"unscreened_plasma_energy_of_free_electrons_eV": 2.52, "least_unscreened_plasma_energy_over_polarisations_eV": 1.17, "polarisation_of_plasmon_and_onset": "across c", "lowest_plasmon_eV": 13.4, "interband_onset_eV": null, "reflectance_percent": {"450 nm": 59, "550 nm": 59, "633 nm": 56, "650 nm": 54}, "permittivity_at_633_nm": {"ε1": 12, "ε2": 28}, "interband_ε2": {"0.5 eV": 35, "0.75 eV": 24, "1 eV": 21, "1.25 eV": 25, "1.5 eV": 26, "2 eV": 29, "3 eV": 17, "5 eV": 4.8}, "colour_CIELAB": {"L*": 81, "a*": -2, "b*": 0, "C*": 2}, "sunlight_absorbed_by_an_opaque_piece_percent": 44, "daylight_through_a_10_nm_film_percent": 15, "width_of_hyperbolic_range_eV": 0.0, "absorption_of_a_small_sphere_in_water_um2_per_um3": {"400 to 700 nm": 11, "700 to 1350 nm": 4.0}, "mean_interband_ε2_from_800_to_2500_nm": 25}, "structure": {"cell": {"a": 3.881, "c": 4.041}, "sites": [["Y", "1a", 0, 0, 0], ["Co", "2d", "1/3", "2/3", 0.5]], "relaxed_in": "r²SCAN", "starting_structure": "a calculated one from the Alexandria database"}, "ground_state": {"method": "r²SCAN", "program": "dft", "energy_above_hull_meV_per_atom": 23, "magnetic_order": "antiferromagnetic"}, "notes_on_the_results": {"notes": ["The free electrons' plasma energy is 2.52 eV (3.0 across c and 1.2 along c). The plasmon is given for light polarised across c, where the crystal conducts best. That polarisation's ε₁ first rises through zero at 0.81 eV, but with an ε₂ of 31 that is too damped to count as a plasmon. The lowest zero that is sharp, or has little loss, is the plasmon at 13.40 eV.", "Up to 8 eV, the mean ε₂ of the transitions between bands has a local peak of 30 at 2.2 eV. For light polarised across c, the ε₂ of the transitions between bands is already over 1 at 0.3 eV, the lowest energy that is looked at, so no onset is given. A clear window, in which it stays under 1 just above the plasmon, is looked for only where the plasmon lies under 5 eV.", "At 633 nm, depending on the polarisation, it reflects 54% across c and 59% along c, a contrast of 5 points.", "The absorption of a small sphere of it in water has no strong, clear peak between 0.5 and 5 eV, but rises to 101 μm² per μm³ by 5 eV. The sphere's plasmon needs ε₁ near −3.5 and a small ε₂.", "From 0.3 eV, the lowest energy that is looked at, to 0.80 eV, ε₁ is negative for one polarisation and positive for another, and that is the widest of several such stretches. But to count as hyperbolic it has to be larger in size than ε₂ in both, and no such range is 0.05 eV wide. Within that stretch it comes nearest at 0.30 eV, where ε is −48 + 104i across c and 17 + 16i along c."]}, "run_times": {"this_property": ["r²SCAN single point with independent-particle optics (6 atoms, 1,014 k-points, 109 bands, k·p interpolation between the k-points, spin-polarised): 2.0 min on 4 vCPUs (AMD EPYC)."]}}